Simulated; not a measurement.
{"formula": "Ca3Fe2Ge4", "space_group": "C2/m", "property": "relaxed structure and formation energy", "method": {"name": "r²SCAN", "program": "dft", "known_error": "On magnetic metals in our tests, it missed measured formation enthalpies by 0.08 eV per atom and volumes by 2% on average. Its competing phases and elements may have used any of our builds. Put on one zero, their energies agreed within 0.13 meV per atom in nine of ten, but about one magnetic run in fifty ended in another state."}, "notes": ["A learned potential took the relaxation's first steps, and DFT finished it. No distortion of lower symmetry was looked for, except any that an order of spins or orbitals brings, so the crystal may be unstable against one.", "The hull is built from a list of measured and predicted phases of these elements, in the same method. Most of those were relaxed by a learned potential and then loosely by DFT, which in a few left the potential's cell as it was.", "In our tests the cohesive energies of 22 transition metals missed by 0.4 eV per atom on average, and a compound carries its elements' errors in proportion.", "The states at the Fermi level are averaged over about 0.1 eV.", "A label such as Ca1 counts that element's sites, in the structure's order.", "The formation energy is relative to fcc Ca, ferromagnetic bcc Fe and diamond Ge.", "Our list of phases has no other structure of this formula, so none was compared.", "r²SCAN puts the magnetic metals Cr, Fe and Co too low in energy beside many of their compounds, so one that has been made can seem unstable, most of all where that element is among its competing phases. In our tests, the formation energies of CoSb, Co₂P, Zr₂Co, HfCo₂, FeGe, FeSi and Cr₃Si lay about 0.1 to 0.2 eV per atom above measured ones, but those of Pt's alloys with Cr or Fe (CrPt₃, FePt, FePt₃ and Fe₃Pt) lay about as far below.", "r²SCAN can give a metal moments that are too large, or that the real one lacks, and can choose the wrong order."], "values": {"formation_energy_eV_per_atom": -0.452, "energy_above_hull_meV_per_atom": 81, "cohesive_energy_eV_per_atom": 3.91, "band_gap_eV": 0.0, "states_at_fermi_level_per_eV_per_atom": 0.33, "unenhanced_sommerfeld_coefficient_mJ_per_K2_per_mol_of_atoms": 0.78, "density_g_per_cm3": 4.67, "volume_Å3_per_atom": 20.63, "magnetic_order": "antiferromagnetic", "kind_of_order_is_decided_in_this_method": true, "net_moment_μB_per_formula_unit": 0.0, "dimensions_of_bonding": 3, "is_polar": false, "nearest_neighbours_Å": {"Fe–Ge": 2.39, "Ca–Ge": 3.04}, "neighbours": {"Ca1": "8 Ge (4 at 3.14, 2 at 3.19 and 2 at 3.39 Å), 4 Ca at 3.78 Å and 4 Fe at 3.79 Å", "Ca2": "8 Ge at 3.04 to 3.45 Å, 4 Fe (1 at 3.09, 2 at 3.16 and 1 at 3.31 Å) and 3 Ca (1 at 3.39 and 2 at 3.78 Å)", "Fe": "4 Ge (2 at 2.39, 1 at 2.45 and 1 at 2.46 Å), 2 Fe at 3.06 Å and 4 Ca (1 at 3.09, 2 at 3.16 and 1 at 3.31 Å)", "Ge1": "3 Fe (2 at 2.39 and 1 at 2.45 Å), 6 Ca at 3.15 to 3.45 Å and 1 Ge at 3.25 Å", "Ge2": "1 Fe at 2.46 Å, 2 Ge at 2.67 Å and 6 Ca at 3.04 to 3.39 Å"}, "lowest_mixture_of_other_formulas": [{"formula": "CaGe", "space_group": "Cmcm", "share_of_atoms": 0.593, "formation_energy_eV_per_atom": -0.757, "structure_is_from": "the Materials Project"}, {"formula": "Fe3Ge", "space_group": "Pm-3m", "share_of_atoms": 0.296, "formation_energy_eV_per_atom": -0.075, "structure_is_from": "the Materials Project"}, {"formula": "CaGe2", "space_group": "R-3m", "share_of_atoms": 0.111, "formation_energy_eV_per_atom": -0.56, "structure_is_from": "the Materials Project"}], "energy_above_that_mixture_meV_per_atom": 81}, "structure": {"cell": {"a": 11.166, "b": 4.228, "c": 8.23, "beta": 107.17}, "sites": [["Ca", "2a", 0, 0, 0], ["Ca", "4i", 0.3887, 0, 0.3085], ["Fe", "4i", 0.3055, 0, 0.6352], ["Ge", "4i", 0.1081, 0, 0.4045], ["Ge", "4i", 0.2824, 0, 0.9237]], "relaxed_in": "r²SCAN", "before_relaxation": {"source": "a calculated one from the Alexandria database", "space_group": "C2/m", "cell": {"a": 11.001, "b": 4.222, "c": 8.089, "beta": 105.91}, "sites": [["Ca", "2a", 0, 0, 0], ["Ca", "4i", 0.3884, 0, 0.3073], ["Fe", "4i", 0.3041, 0, 0.6311], ["Ge", "4i", 0.1141, 0, 0.4014], ["Ge", "4i", 0.2842, 0, 0.9149]]}}, "run_times": {"relaxation_and_ground_state": ["The learned potential PET-OMat, first guess at the structure, which DFT may not use (9 atoms): 17 s on 4 vCPUs (Intel Xeon).", "r²SCAN single point, 2 runs (9 atoms): 11 s (200 k-points, light settings) and 18 s (60 k-points, spin-polarised) on 4 vCPUs (AMD EPYC).", "r²SCAN single point, 26 runs (spin-polarised): from 7 s (9 atoms, 200 k-points, light settings) to 40 s (18 atoms, 288 k-points) on 16 vCPUs (AMD EPYC), summing to 7.3 min.", "r²SCAN relaxation, 6 runs (spin-polarised): from 33 s (18 atoms, 120 k-points, 4 steps) to 67 s (9 atoms, 225 k-points, 9 steps) on 16 vCPUs (AMD EPYC), summing to 5.0 min.", "r²SCAN single point with band energies (9 atoms, 480 k-points, bands at 369 k-points, spin-polarised): 56 s on 16 vCPUs (AMD EPYC).", "Together these used 3.6 vCPU-hours."]}}